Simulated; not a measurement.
{"formula": "Sr2GdCu2IrO8", "space_group": "P4/mmm", "property": "band gap", "method": {"name": "HSE06, without phonons or spin–orbit coupling", "program": "dft", "known_error": "In our tests on 44 magnetic insulators of 3d metals, HSE06 missed the measured gap, mostly an edge of absorption, by 0.7 eV on average, and was usually too wide."}, "notes": ["Whether the gap is direct is judged in the zone of the magnetic cell, which is twice as large as the crystal's primitive cell and folds its bands.", "HSE06 with spin–orbit coupling isn't set up here for magnets.", "Spin–orbit coupling, which is left out, may change this gap.", "The remaining notes are on the crystal's structure and ground state.", "r²SCAN binds monovalent Cu in oxides too weakly against divalent Cu and the metal, by about 0.1 eV for each Cu atom in our test against measurement. So it makes Cu₂O unstable against CuO and Cu, though the real one is stable.", "Without a U, r²SCAN can turn an insulating oxide or halide with moments into a metal.", "r²SCAN can give a metal moments that are too large, or that the real one lacks, and can choose the wrong order."], "caution": "Some of these results are doubtful; see the notes after them.", "structure": {"cell": {"a": 3.831, "c": 11.662}, "sites": [["Sr", "2g", 0, 0, 0.3043], ["Gd", "1a", 0, 0, 0], ["Cu", "2h", 0.5, 0.5, 0.1406], ["Ir", "1d", 0.5, 0.5, 0.5], ["O", "2e", 0, 0.5, 0.5], ["O", "2h", 0.5, 0.5, 0.3292], ["O", "4i", 0, 0.5, 0.1273]], "relaxed_in": "r²SCAN", "starting_structure": "a calculated one from the Materials Project"}, "values": {"band_gap_eV": 0.3, "gap_type": "indirect", "least_direct_gap_eV": 0.83, "band_gap_with_spin_orbit_eV": null}, "ground_state": {"method": "r²SCAN", "program": "dft", "energy_above_hull_meV_per_atom": 48, "band_gap_eV": 0.0, "band_gap_with_spin_orbit_eV": 0.0, "magnetic_order": "antiferromagnetic"}, "notes_on_the_results": {"notes": ["HSE06 can hold up moments and open a false gap in a compound of a 4d or 5d metal that is really a metal, as many ruthenates and molybdates are.", "The remaining notes are on the crystal's structure and ground state.", "The crystal's relaxation began in space group Amm2 with 14 atoms in the primitive cell, and ended within 0.03 Å of the higher symmetry of space group P4/mmm."]}, "run_times": {"this_property": ["HSE06 single point with band energies, 3 runs (28 atoms, 75 k-points, spin-polarised): from 64 s (bands at 8 k-points) to 2.4 min (bands at 10 k-points) on 32 vCPUs, summing to 4.7 min.", "PBEsol+U single point, 4 runs (28 atoms, 9 k-points, spin-polarised): 11 to 65 s each on 4 vCPUs (AMD EPYC), summing to 2.8 min.", "PBEsol+U search for the lowest filling of the orbitals (28 atoms, 9 k-points, spin-polarised, light settings): 5.4 min on 4 vCPUs (AMD EPYC).", "PBEsol+U single point (28 atoms, 9 k-points, spin-polarised): 9 s on 4 vCPUs (AMD EPYC).", "HSE06 single point with band energies, with its SCF unconverged (28 atoms, 75 k-points, bands at 8 k-points, spin-polarised): 79 s on 32 vCPUs (AMD EPYC).", "HSE06 single point with band energies (28 atoms, 75 k-points, bands at 8 k-points, spin-polarised): 7.4 min on 32 vCPUs (AMD EPYC).", "Together these used 7.7 vCPU-hours."]}}